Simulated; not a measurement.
{"formula": "CaP2N4", "space_group": "Cc", "property": "Pockels effect", "method": {"name": "r²SCAN perturbation theory for χ⁽²⁾, the Raman tensors, the Born charges and the vibrations at Γ, in a clamped cell at 0 K and at low optical frequency", "program": "The DFT code, with our own scripts for combining those by Veithen, Gonze and Ghosez's formula", "known_error": "In our tests on ten bulk crystals with gaps over 1.5 eV in r²SCAN, a main entry was typically 16% from the measured one and 0.6 to 1.3 times it, but three or four times off against films of AlN and GaN, and other entries were rougher."}, "notes": ["r is in Voigt's notation, with x along a, y along b and z normal to both. Symmetry gives the entries that aren't listed, and all change sign in the inverted crystal.", "Each largest value is over all polarisations of the light and directions of the field. The field's sense, which isn't given, is the one that makes r positive, and its parts' signs follow that.", "A field E changes the refractive index n by −n³rE/2.", "A direction in square brackets is a lattice vector's.", "The electrons' and the ions' parts are given for the six largest entries only.", "The remaining notes are on the crystal's structure and ground state.", "The gap in r²SCAN is typically 20 to 30% too narrow, by our tests."], "caution": "The crystal's structure or ground state is in some doubt; see the notes after the results.", "values": {"largest_r_pm_per_V": 2.16, "largest_n3r_pm_per_V": 18.8, "largest_n3r_over_the_permittivity_along_the_field_pm_per_V": 1.95, "of_the_largest_r": {"light_polarised": "at θ = 33° from z and φ = 0° from x", "field": "along [1 0 −1]", "electrons_part_pm_per_V": 0.9, "ions_part_pm_per_V": 1.26, "clamped_permittivity_along_the_field": 10.2, "vibrations_that_give_most": [{"frequency_cm-1": 133, "part_pm_per_V": 0.59, "kinetic_energy": "58% on N, 27% on Ca and 15% on P"}, {"frequency_cm-1": 215, "part_pm_per_V": 0.26, "kinetic_energy": "70% on Ca, 15% on N and 15% on P"}, {"frequency_cm-1": 819, "part_pm_per_V": -0.24, "kinetic_energy": "56% on N and 44% on P"}]}, "of_the_largest_n3r_over_the_permittivity": {"light_polarised": "along [101]", "field": "along a", "refractive_index": 2.057, "r_pm_per_V": 2.07, "electrons_part_pm_per_V": 1.01, "ions_part_pm_per_V": 1.06, "clamped_permittivity_along_the_field": 9.24, "vibrations_that_give_most": [{"frequency_cm-1": 398, "part_pm_per_V": 0.4, "kinetic_energy": "61% on N and 34% on P"}, {"frequency_cm-1": 133, "part_pm_per_V": 0.32, "kinetic_energy": "58% on N, 27% on Ca and 15% on P"}]}, "r_pm_per_V": {"r51": 1.6, "r13": 1.48, "r33": -1.4, "r21": 1.23, "r62": 1.03, "r23": -0.67, "r42": -0.62, "r31": 0.62, "r53": -0.32, "r11": 0.31}, "electrons_parts_pm_per_V": {"r51": 1.05, "r13": 1.05, "r33": -0.59, "r21": 0.71, "r62": 0.69, "r23": -0.36}, "ions_parts_pm_per_V": {"r51": 0.55, "r13": 0.43, "r33": -0.81, "r21": 0.52, "r62": 0.33, "r23": -0.31}, "refractive_indices_for_light_polarised": {"along b": 2.022, "at θ = 42° from z and φ = 180° from x": 2.045, "at θ = 48° from z and φ = 0° from x": 2.057}}, "structure": {"cell": {"a": 6.896, "b": 11.502, "c": 5.325, "beta": 129.46}, "sites": [["Ca", "4a", 0, 0.1299, 0], ["P", "4a", 0.0099, 0.4793, 0.1313], ["P", "4a", 0.3095, 0.1853, 0.7864], ["N", "4a", 0.0294, 0.2367, 0.591], ["N", "4a", 0.1848, 0.492, 0.0233], ["N", "4a", 0.2685, 0.0626, 0.9044], ["N", "4a", 0.3978, 0.1561, 0.5649]], "relaxed_in": "r²SCAN", "starting_structure": "a guess, made by putting other elements into another crystal's structure, and relaxing or resizing it with learned potentials"}, "ground_state": {"method": "r²SCAN", "program": "dft", "energy_above_hull_meV_per_atom": 77, "magnetic_order": "none"}, "notes_on_the_results": {"notes": ["The electrons' response keeps r²SCAN's own gap, which is about 4.1 eV on its k-mesh, though a mesh can miss the band edges. The cell is clamped, as above its acoustic resonances, so the part that a piezoelectric strain adds is left out.", "The product n³r is largest for about the same light and field as r.", "The remaining notes are on the crystal's structure and ground state.", "The crystal lies 77 meV per atom above another structure of this formula, one from our own calculations in space group Ama2."]}, "run_times": {"this_property": ["r²SCAN DFPT Raman tensors and χ⁽²⁾ with their ground state (14 atoms, 3×3×3 k-mesh, 4×4×4 k-mesh for the density and further k-points of its own for the field's response): 31 s on 16 vCPUs (AMD EPYC).", "r²SCAN DFPT Γ-point phonons, permittivity and Born charges with their ground state (14 atoms, 60 k-points, further k-points of its own for the field's response): 24 s on 16 vCPUs (AMD EPYC).", "Together these used 15 vCPU-minutes."]}}